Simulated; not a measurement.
{"material": "amorphous P₈Se₉₂", "family": "infrared chalcogenide glasses", "design": {"base": "Se", "second": "P", "second_percent": 8, "third": null, "third_percent": 0, "fourth": null, "fourth_percent": 0}, "nominal_atomic_percent": {"P": 8.0, "Se": 92.0}, "method": "One cell of this glass, which learned potentials quenched from the melt and DFT then relaxed. One cell's values scatter about the glass's. The melts were cooled under a load, which was chosen to bring six trial glasses near their measured densities. So fast a quench leaves more disorder than a real glass has, and the composition may really crystallise or unmix. VASP then calculated the cells in r²SCAN+rVV10 at one k-point, without spin. A cell counts as relaxed if no force is over 0.15 eV/Å. A learned potential proposes how the ions follow a strain or a field, and directions in which it slides are pinned. That can leave one cell's modulus a fifth too high. The moduli are Voigt's averages, an upper bound. Neighbours are counted within 0.4 Å of the sum of their covalent radii but not across four-membered rings, and their means are over the atoms. The mean bond length averages each kind of bond's median. The formation energy is from the elements' crystals and molecules, whose runs had their own cutoff and k-meshes, with no correction. The electrons' responses are plain r²SCAN's. The spectrum is of independent electrons on a finer mesh, with the empty bands raised by HSE06's shift. Tauc's line is fitted where α is 100,000 to 400,000 per cm. The index is at 1550 nm, from that spectrum alone. The index leaves out the defects' absorption, below the Tauc gap or under 0.25 eV in r²SCAN. A nearly gapless cell's index can be a fifth from the others'.", "check_against_measurements": {"summary": "Against measurements on chalcogenide films and glasses, this method's mean error, and its root-mean-square error in a change, were: density 3% low and 4% (32 cases, and 1 with no value); Young's modulus 14% low and 20% (32 cases); index 7% high and 11% (18 cases); dielectric constant κ 4% high and 24% (8 cases, and 2 with no value); Tauc gap 22% low and 29% (27 cases). Over amorphous materials of all sorts, they were 1% high and 2% for 50 bond lengths, and 1% high and 13% for 53 coordination numbers. Between like materials the Tauc gap did no better than predicting no change. There were too few cases to judge dielectric constant κ. No formation energy or thermal conductivity was compared.", "properties": {"density": {"bar": "met", "least_change_taken_as_resolved": "10%"}, "Young's modulus": {"bar": "missed, with an error in a change of 20%, against a bar of 13% and 44% for predicting no change", "least_change_taken_as_resolved": "22%"}, "refractive index": {"bar": "missed, with an error in a change of 11%, against a bar of 3.5% and 22% for predicting no change", "least_change_taken_as_resolved": "13%"}, "mean bond length": {"bar": "missed, with an error in a change of 2.7% among films, against a bar of 2% and 22% for predicting no change", "least_change_taken_as_resolved": "4%"}, "mean coordination number": {"bar": "missed, with an error in a change of 13% (15% among films), against a bar of 10% and 69% for predicting no change", "least_change_taken_as_resolved": "17%"}}, "failed": {"Tauc gap, between like materials": "an error in a change of 29%, against a bar of 9% and 24% for predicting no change"}}, "atoms_in_the_cell": {"P": 8, "Se": 92}, "density_g_per_cm3": 4.001, "youngs_modulus_gpa": 11.561, "mean_coordination": 2.08, "mean_bond_length_angstrom": 2.338, "formation_energy_ev_per_atom": 0.08, "static_dielectric_constant": 8.922, "refractive_index": 2.656, "tauc_gap_ev": 1.418, "bulk_modulus_gpa": 9.783, "shear_modulus_gpa": 4.436, "electronic_dielectric_constant": 6.929, "hse06_gap_between_levels_at_gamma_ev": 1.522, "failures": [], "structure_from_the_learned_potential": {"cubic_cell_side_angstrom": 14.593, "positions_angstrom": {"P": [[13.026, 4.105, 1.711], [5.464, 4.966, 9.513], [12.498, 10.99, 12.726], [2.949, 8.992, 6.949], [12.578, 8.006, 1.589], [10.049, 7.826, 8.523], [10.678, 11.132, 9.618], [5.833, 3.251, 1.334]], "Se": [[11.648, 1.46, 14.159], [14.21, 12.528, 7.252], [7.094, 4.775, 6.62], [0.397, 8.95, 11.436], [1.151, 11.882, 13.165], [9.318, 14.243, 8.332], [14.507, 10.679, 5.839], [9.055, 9.409, 12.067], [10.236, 4.007, 4.494], [4.022, 0.499, 12.015], [1.316, 7.408, 0.639], [6.431, 12.53, 13.073], [1.195, 4.207, 13.839], [11.738, 9.389, 8.573], [7.173, 1.216, 4.701], [0.907, 1.955, 13.277], [2.852, 0.878, 8.435], [11.691, 12.877, 3.189], [4.835, 6.975, 9.359], [8.71, 3.567, 7.792], [1.914, 4.669, 5.143], [8.231, 6.321, 13.376], [12.796, 3.022, 10.73], [2.21, 10.54, 5.436], [10.313, 12.227, 7.656], [1.819, 13.003, 2.695], [4.707, 7.142, 13.559], [12.09, 3.797, 14.257], [6.333, 12.752, 6.748], [10.424, 10.823, 0.906], [3.056, 10.001, 9.0], [10.511, 8.476, 0.643], [4.859, 11.031, 2.69], [13.738, 7.512, 14.297], [11.935, 6.551, 11.124], [7.412, 4.447, 10.298], [8.371, 9.234, 6.037], [14.112, 14.279, 5.706], [0.792, 10.338, 9.622], [9.466, 3.029, 2.473], [13.303, 9.374, 2.98], [7.955, 1.354, 12.812], [8.243, 7.267, 11.256], [2.764, 5.744, 7.089], [2.349, 9.489, 0.445], [3.646, 7.322, 3.769], [6.749, 7.598, 0.059], [14.259, 6.822, 10.743], [4.462, 3.572, 3.123], [0.058, 1.859, 9.704], [9.82, 7.391, 6.281], [4.33, 12.798, 11.986], [7.809, 4.4, 1.562], [0.346, 13.637, 11.806], [0.701, 4.294, 1.578], [11.218, 5.915, 8.999], [4.045, 5.748, 2.112], [9.677, 2.264, 5.97], [7.843, 13.85, 11.759], [2.828, 0.892, 14.053], [3.563, 12.513, 1.206], [13.017, 12.442, 10.984], [13.809, 11.757, 14.444], [5.12, 3.951, 14.071], [5.393, 12.857, 8.875], [5.261, 0.462, 3.34], [11.881, 14.44, 4.955], [11.021, 1.212, 8.595], [7.028, 11.279, 1.911], [3.066, 13.121, 8.5], [4.176, 3.703, 10.908], [2.112, 4.792, 10.825], [11.374, 1.242, 10.981], [10.044, 11.473, 4.121], [8.529, 10.617, 10.151], [6.184, 8.543, 6.406], [6.127, 0.98, 1.251], [6.193, 0.579, 6.664], [1.088, 3.8, 8.915], [9.382, 1.024, 0.072], [10.541, 11.983, 13.424], [3.79, 9.22, 13.122], [1.63, 0.764, 2.6], [13.973, 0.815, 1.776], [5.667, 8.499, 4.039], [5.189, 3.767, 7.523], [8.076, 12.635, 3.573], [12.67, 2.246, 3.121], [12.17, 5.935, 2.73], [1.234, 7.571, 7.173], [2.645, 1.21, 6.07], [0.845, 2.695, 5.829]]}}, "structure_relaxed_by_dft": {"cubic_cell_side_angstrom": 14.609, "positions_angstrom": {"P": [[13.035, 4.069, 1.629], [5.504, 4.991, 9.541], [12.688, 11.205, 12.991], [2.856, 8.935, 6.967], [12.627, 7.9, 1.604], [10.085, 7.941, 8.579], [10.697, 11.165, 9.917], [5.733, 3.242, 1.32]], "Se": [[11.502, 1.446, 14.223], [14.321, 12.603, 7.306], [7.137, 4.755, 6.617], [0.38, 8.849, 11.47], [1.23, 12.061, 13.166], [9.325, 14.288, 8.475], [14.386, 10.68, 5.962], [9.157, 9.356, 12.215], [10.187, 3.93, 4.534], [4.073, 0.49, 11.781], [1.255, 7.28, 0.569], [6.274, 12.495, 13.099], [1.119, 4.091, 13.702], [11.798, 9.441, 8.858], [7.17, 1.3, 4.603], [0.878, 1.811, 13.165], [2.942, 0.819, 8.339], [11.719, 12.835, 3.398], [4.831, 6.991, 9.392], [8.688, 3.473, 7.816], [1.987, 4.703, 5.105], [8.081, 6.296, 13.507], [13.035, 3.048, 10.645], [2.038, 10.399, 5.425], [10.464, 12.283, 7.95], [1.969, 13.222, 2.9], [4.578, 7.309, 13.608], [12.054, 3.746, 14.186], [6.416, 12.718, 6.53], [10.475, 10.699, 1.122], [2.993, 9.992, 8.994], [10.489, 8.362, 0.805], [4.884, 11.009, 2.544], [13.669, 7.375, 14.278], [11.904, 6.488, 11.133], [7.469, 4.484, 10.32], [8.227, 9.387, 6.238], [14.315, 14.276, 5.673], [0.746, 10.284, 9.668], [9.431, 3.122, 2.443], [13.459, 9.288, 2.9], [7.934, 1.216, 12.616], [8.401, 7.212, 11.356], [2.815, 5.742, 7.1], [2.101, 9.457, 0.573], [3.71, 7.362, 3.697], [6.688, 7.747, 0.049], [14.254, 6.703, 10.853], [4.307, 3.544, 3.077], [0.131, 1.721, 9.553], [9.887, 7.672, 6.323], [4.34, 12.773, 11.75], [7.68, 4.457, 1.694], [0.451, 13.627, 11.589], [0.686, 4.2, 1.42], [11.239, 5.994, 8.95], [4.033, 5.756, 2.058], [9.595, 2.147, 5.947], [7.927, 13.582, 11.849], [2.918, 0.884, 13.828], [3.411, 12.371, 1.209], [12.948, 12.555, 11.071], [13.952, 12.251, 14.553], [5.127, 4.003, 14.062], [5.498, 12.774, 8.679], [5.196, 0.48, 3.313], [12.058, 14.522, 5.051], [10.955, 1.329, 8.671], [7.065, 11.43, 1.856], [3.161, 13.095, 8.313], [4.229, 3.743, 10.959], [2.128, 4.732, 10.712], [11.345, 1.528, 11.047], [9.876, 11.756, 4.368], [8.54, 10.583, 10.322], [6.13, 8.446, 6.398], [6.018, 0.986, 1.201], [6.286, 0.536, 6.577], [1.198, 3.676, 8.787], [9.18, 1.165, 0.007], [10.64, 11.957, 13.725], [3.634, 9.401, 13.326], [1.613, 0.894, 2.4], [13.945, 0.81, 1.646], [5.823, 8.353, 3.998], [5.215, 3.798, 7.541], [8.024, 12.918, 3.483], [12.711, 2.252, 3.057], [12.275, 5.863, 2.784], [1.192, 7.482, 7.363], [2.897, 1.299, 5.979], [0.998, 2.677, 5.727]]}}, "run_times": ["melt and quench on a learned NEP in LAMMPS, and an anneal on PET-MAD-S 1.6, 6 runs (100 atoms): 929 to 1,191 s each on 4 vCPUs (AMD EPYC, Intel Xeon).", "r²SCAN+rVV10 relaxation in VASP, 6 runs (100 atoms): 508 to 1,974 s each on 16 vCPUs (AMD EPYC, Intel Xeon).", "r²SCAN response to a field in VASP, 3 runs (100 atoms): 3,141 to 3,358 s each on 16 vCPUs (AMD EPYC).", "r²SCAN+rVV10 force constants in VASP, 3 runs (100 atoms): 658 to 924 s each on 16 vCPUs (AMD EPYC).", "r²SCAN+rVV10 elastic constants in VASP, 6 runs (100 atoms): 680 to 2,019 s each on 16 vCPUs (AMD EPYC, Intel Xeon).", "HSE06 levels in VASP, 4 runs (100 atoms): 271 to 334 s each on 16 vCPUs (AMD EPYC).", "r²SCAN optical spectrum in VASP, 4 runs (100 atoms): 594 to 1,128 s each on 16 vCPUs (AMD EPYC).", "r²SCAN response to a field in VASP, with no result: 140 s on 16 vCPUs (AMD EPYC)."]}